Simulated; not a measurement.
{"formula": "Cs2U3Se8", "space_group": "C2/m", "property": "magnetic ordering temperature, exchange couplings and magnons", "method": {"name": "r²SCAN linear response, with a classical Monte Carlo", "program": "The DFT code and UppASD 6.0.2", "known_error": "Our tests had too few crystals with such spins to give its error."}, "notes": ["These values belong to the calculated collinear order, which may well not be the real one, and another order would have others.", "The spins are turned slightly, with all the electrons free to relax, and the energy is mapped on E = −Σ J e·e over pairs of unit vectors, so a positive J favours parallel spins.", "The response is on a k-mesh of 60 points, with 142 empty bands and a smearing of 0.05 eV.", "The Curie–Weiss temperature is much rougher than an ordering temperature, and can have the wrong sign where couplings compete.", "An element's sites are numbered as they come in the structure.", "The remaining notes are on the crystal's structure and ground state.", "A partly filled 5f shell has several states in r²SCAN, and a calculation can end in one that is up to 0.1 eV per atom above the lowest, with another gap and another ranking of the magnetic orders.", "The ground state's moments on uranium are the spins alone, without the orbital moments that spin–orbit coupling brings. The real moments on uranium, and their order, may be quite different, or they may vanish.", "r²SCAN puts the filled 5f levels of uranium too high and the empty ones too low, so the real gap may be much wider than r²SCAN's.", "The ground state's two gaps alone don't show whether spin–orbit coupling has inverted the bands.", "r²SCAN+rVV10 can choose the wrong magnetic order, or give one to a crystal that really has none."], "caution": "Some of these results are doubtful; see the notes after them.", "structure": {"cell": {"a": 17.098, "b": 8.382, "c": 7.209, "beta": 107.27}, "sites": [["Cs", "4i", 0.2644, 0, 0.8311], ["U", "2a", 0, 0, 0], ["U", "4h", 0, 0.2585, 0.5], ["Se", "4i", 0.0917, 0, 0.3944], ["Se", "4i", 0.3985, 0, 0.5372], ["Se", "8j", 0.0892, 0.2289, 0.887]], "relaxed_in": "r²SCAN+rVV10", "starting_structure": "a calculated one from the Alexandria database"}, "values": {"curie_temperature_K": null}, "ground_state": {"method": "r²SCAN+rVV10", "program": "dft", "energy_above_hull_meV_per_atom": 63, "magnetic_order": "ferrimagnetic"}, "notes_on_the_results": {"notes": ["Because of the f moments of U, none of the figures below is given as a value.", "In this calculation it is an insulator, with a gap of 0.24 eV. That is judged on a k-mesh, between whose points so narrow a gap may close. Its spins are U1 1.07 and U2 1.53 μB, with what they induce around them. Spin–orbit coupling is left out, and the functional describes the f moments of U badly, so what follows may be far from the truth.", "The chief couplings in meV, each with the first atom's number of such neighbours and how their spins lie: U2–U2 +37.2 (1 at 4.05 Å, parallel), +12.5 (1 at 4.33 Å, parallel), −1.1 (2 at 8.38 Å, parallel), −0.03 (2 at 8.55 Å, parallel); U1–U2 −3.3 (4 at 4.21 Å, opposed), −0.6 (4 at 7.18 Å, opposed).", "All of one atom's couplings add up to: U1 +15.4, U2 +54.4 meV. In such a sum each counts as positive where it favours this order. The model fades them out between 7 and 14 Å, and each sum is of the faded ones, though the chief couplings are given whole. In the model, parallel spins lie 11 meV per spin above this order, with the structure held.", "Cooled in UppASD, the model ends in another collinear order, 0.04 meV per spin below this order. That gain is 0.2% of the cooled state's energy. In that state the U2–U2 pairs at 8.55 Å that are parallel in this order have a mean cosine of −1.00, and the U1–U1 pairs at 10.30 Å that are parallel in this order have a mean cosine of −1.00.", "In a classical Monte Carlo (UppASD) the cooled state orders at 39 K, against 190 K in mean field. That state isn't the collinear order that was calculated. In one direction its order has next to no stiffness, since its layers or chains are hardly coupled or since couplings cancel, and a lone layer or chain of such spins never quite orders. So the Monte Carlo's figure is only an estimate: the temperature at which the order spreads across the finite sample that was simulated, or across one of its layers. Whether and where the real crystal orders would depend on its anisotropy and on quantum fluctuations, which are left out. The Curie–Weiss temperature is +110 K for these classical spins. In a ferrimagnet the Curie–Weiss temperature describes only the susceptibility far above the transition, and says little about the transition itself.", "With the same couplings, quantum spins that all had one S would have mean-field and Curie–Weiss temperatures (S + 1)/S times as large as these classical ones. But the model's moments differ in size, and if the real spins do too, no such factor holds.", "The remaining notes are on the crystal's structure and ground state.", "Against the structure on which the magnetic orders were first compared, the lowest one's relaxation shifts atoms by up to 0.09 Å."]}, "run_times": {"this_property": ["r²SCAN single point (13 atoms, 32 k-points, spin-polarised, light settings): 56 s on 4 vCPUs (Intel Xeon).", "r²SCAN single point with exchange couplings (13 atoms, 60 k-points, spin-polarised): 8.0 min on 32 vCPUs (Intel Xeon).", "UppASD, classical Heisenberg Monte Carlo temperature scan with the model's ground state and spin waves (3 spins and 100 couplings per cell, supercells of some thousands of spins): 44 s on 16 vCPUs (AMD EPYC).", "Together these used 4.5 vCPU-hours."]}}